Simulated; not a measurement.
{"formula": "Mo2RhIr5", "space_group": "Amm2", "property": "plasma frequency and Fermi velocity", "method": {"name": "r²SCAN", "program": "The DFT code and BoltzTraP2 26.3.1", "known_error": "In our tests on 28 metals, its plasma frequencies missed the measured ones by 13% in the median and were mostly too high, most of all in the magnets Fe and FeSn, at 1.7 and 2.6 times the measured."}, "notes": ["BoltzTraP2 interpolated the bands from 2031 irreducible k-points. The sums over the Fermi surface are at 300 K, without spin–orbit coupling. The plasma frequency is Drude's, unscreened. All electrons are taken to have one mean free path λ, which isn't calculated. Correlations that make electrons heavier are left out."], "values": {"plasma_frequency_eV": 5.16, "rms_fermi_velocity_1e5_m_per_s": 5.01, "resistivity_times_mean_free_path_1e-16_ohm_m2": 9.89, "lowest_plasma_frequency_eV": 4.9, "highest_plasma_frequency_eV": 5.41, "resistivity_times_mean_free_path_along_best_axis_1e-16_ohm_m2": 9.22, "resistivity_times_mean_free_path_along_worst_axis_1e-16_ohm_m2": 10.5}, "structure": {"cell": {"a": 4.381, "b": 5.498, "c": 9.511}, "sites": [["Mo", "2a", 0, 0, 0], ["Mo", "2b", 0.5, 0, 0.3325], ["Rh", "2a", 0, 0, 0.4989], ["Ir", "2b", 0.5, 0, 0.8315], ["Ir", "4d", 0, 0.2488, 0.7493], ["Ir", "4e", 0.5, 0.2487, 0.5819]], "relaxed_in": "r²SCAN", "starting_structure": "a calculated one from the Open Quantum Materials Database"}, "ground_state": {"method": "r²SCAN", "program": "dft", "energy_above_hull_meV_per_atom": 0, "magnetic_order": "none"}, "notes_on_the_results": {"notes": ["The plasma frequency is 5.41 eV along c, 5.17 along b and 4.90 along a, with a root mean square of 5.16. On their own k-mesh, these sums have 0.58 states per eV and atom at the Fermi level.", "The resistivity times λ is 9.22 × 10⁻¹⁶ Ω m² along c, 10.1 along b and 10.5 along a, with a harmonic mean of 9.89."]}, "run_times": {"this_property": ["r²SCAN single point with band energies (8 atoms, 360 k-points, bands at 120 k-points): 18 s on 4 vCPUs (AMD EPYC).", "r²SCAN single point with band energies, 7 runs (8 atoms, 360 k-points): from 15 s (bands at 320 k-points) to 44 s (bands at 1,016 k-points) on 16 vCPUs (AMD EPYC), summing to 3.0 min.", "BoltzTraP2, band interpolation and Boltzmann transport, 4 runs (8 atoms): from 7 s (8 bands, 120 irreducible k-points) to 24 s (9 bands, 2,031 irreducible k-points) on 4 vCPUs (Intel Xeon), summing to 50 s.", "Together these used 53 vCPU-minutes."]}}